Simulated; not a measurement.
{"formula": "Rb2Li2SrF7", "space_group": "C2/m", "property": "effective masses", "method": {"name": "r²SCAN without spin–orbit coupling or phonons, as the bare bands' conductivity masses, averaged over each edge's carriers at 300 K", "program": "The DFT code and BoltzTraP2 26.3.1"}, "notes": ["A carrier's mass is the harmonic mean over directions.", "The distance to the next band is the least at one k-point, among the states within 0.1 eV of the edge.", "A density-of-states mass is that of one band with both spins which would hold as many carriers.", "The moments are held in their order, which a real crystal may have lost at 300 K. Another order, even of nearly the same energy, can halve or double a heavy mass.", "Values are capped at 50 mₑ. A heavier mass is only rough, and the interpolation's noise can make it far too light.", "Coordinates of k are in the reciprocal axes of the conventional cell.", "The remaining notes are on the crystal's structure and ground state.", "Where the moments lie on non-metals, the gap in r²SCAN can be far narrower than a hybrid functional's.", "r²SCAN can choose the wrong magnetic order, or give one to a crystal that really has none."], "caution": "Some of these results are doubtful; see the notes after them.", "values": {"electron_mass_mₑ": "over 50", "electron_masses_by_direction_mₑ": {"at 19° from c": 32, "along b": "over 50", "at 19° from the normal to the bc plane": "over 50"}, "electron_density_of_states_mass_mₑ": 14, "effective_density_of_conduction_states_at_300_K_per_cm3": 1.4e+21, "conduction_bottom_at": "zone-boundary point k = (0.5, 0.5, 0)", "distance_to_the_next_conduction_band_of_its_spin_eV": "over 5", "distance_to_the_conduction_bottom_of_the_other_spin_eV": "over 5", "hole_mass_mₑ": 5.4, "hole_masses_by_direction_mₑ": {"along b": 3.3, "along c": 4.0, "normal to the bc plane": "over 50"}, "hole_density_of_states_mass_mₑ": 10, "effective_density_of_valence_states_at_300_K_per_cm3": 8.5e+20, "valence_top_at": "zone-boundary point k = (0.5, 0.5, −0.5)", "distance_to_the_next_valence_band_of_its_spin_eV": 0.0, "distance_to_the_valence_top_of_the_other_spin_eV": 0.06}, "structure": {"cell": {"a": 21.383, "b": 4.1, "c": 3.887, "beta": 97.53}, "sites": [["Rb", "4i", 0.1819, 0, 0.1952], ["Li", "4i", 0.4035, 0, 0.3841], ["Sr", "2a", 0, 0, 0], ["F", "2d", 0, 0.5, 0.5], ["F", "4i", 0.0808, 0, 0.6027], ["F", "4i", 0.3155, 0, 0.296], ["F", "4i", 0.4265, 0, 0.8851]], "relaxed_in": "r²SCAN", "starting_structure": "a calculated one from the Alexandria database"}, "ground_state": {"method": "r²SCAN", "program": "dft", "energy_above_hull_meV_per_atom": 42, "magnetic_order": "ferromagnetic", "kind_of_order_is_decided_in_this_method": false}, "notes_on_the_results": {"notes": ["Electrons, whose edge lies at the zone-boundary point k = (0.5, 0.5, 0): 31.5 mₑ at 19° from c, 89 along b and 98 at 19° from the normal to the bc plane, with a harmonic mean of 56. Their density-of-states mass, that of one band with both spins which would hold as many carriers as all their valleys do, is 14.3 mₑ. At the edge's own wavevector, the next band of its spin lies 9.26 eV higher. Among the states within 0.1 eV of the edge, that vertical distance falls to about 7.48 eV. The other spin's edge lies about 7.50 eV higher.", "Holes, whose edge lies at the zone-boundary point k = (0.5, 0.5, −0.5): 3.28 mₑ along b, 3.96 along c and 260 normal to the bc plane, with a harmonic mean of 5.35. Their density-of-states mass, that of one band with both spins which would hold as many carriers as all their valleys do, is 10.5 mₑ. At the edge's own wavevector, the next band of its spin lies 0.02 eV lower. Among the states within 0.1 eV of the edge, that vertical distance falls to zero. The other spin's edge lies about 0.06 eV lower.", "HSE06 puts the conduction bottom at zone-boundary point k = (1, 0, 0), so the electrons' masses may differ from these.", "The gap of these bands, 0.21 eV, is well under HSE06's, 0.93, so their edges may be other states than the real ones, or have other shapes.", "The remaining notes are on the crystal's structure and ground state.", "The crystal's relaxation began in space group I4/mmm with 12 atoms in the primitive cell, and didn't keep that symmetry.", "The magnetic order is undecided, since the lowest states are too close to rank with confidence."], "on_the_method": {"known_error": "We have no test on magnets or on bands as narrow as its electrons' and holes', whose masses depend strongly on the functional, and whose real carriers often hop as small polarons."}}, "run_times": {"this_property": ["r²SCAN single point with band energies, 6 runs (12 atoms, 240 k-points, spin-polarised): from 10 s (bands at 2 k-points) to 30 s (bands at 300 k-points) on 16 vCPUs, summing to 2.1 min.", "BoltzTraP2, band interpolation and Boltzmann transport (12 atoms, 16 bands, 626 irreducible k-points): 17 s on 4 vCPUs (AMD EPYC).", "Together these used 35 vCPU-minutes."]}}